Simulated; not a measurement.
{"formula": "AuBiSb", "space_group": "P2_13", "property": "optical response and colour of a metal", "method": {"name": "r²SCAN+rVV10", "program": "dft", "known_error": "In our tests on 21 metals, its reflectance near 633 nm missed the measured one by 4 percentage points in the median, but by 19 to 28 in copper, TiN and AuAl₂, and in an earlier test by 38 in VN."}, "notes": ["The spectrum is that of independent particles, without local fields or spin–orbit coupling. The free electrons' damping isn't calculated, but taken as 0.1 eV. The transitions between bands are smeared by 0.1 eV, and their lifetimes, which would smooth peaks and dips, are left out.", "A reflectance is a flat surface's at normal incidence, and the colour is that of its mirror reflection in daylight. They and ε are means over polarisations. The film is free-standing and has that mean ε, and the sunlight is AM1.5G. The sphere is far smaller than the wavelength, and a value for a range is a mean over photon energy. The dip is the lowest clear local minimum from 390 to 750 nm, and its place is only rough.", "r²SCAN+rVV10 puts the filled d bands of Au too high, so any transitions from them begin too low, in a true metal by some tenths of an eV.", "The lowest plasmon is taken as the first energy at which ε₁ rises through zero with an ε₂ under 2, or under 5 if that zero is sharp. The strongest peak of energy loss can lie far higher. Over 8 eV ε₁ often grazes zero, so the plasmon can be many eV wide, and another zero could have counted. Its energy hasn't been tested against measurement."], "values": {"unscreened_plasma_energy_of_free_electrons_eV": 4.73, "lowest_plasmon_eV": 11.43, "interband_onset_eV": null, "reflectance_percent": {"450 nm": 66, "550 nm": 64, "633 nm": 67, "650 nm": 68}, "permittivity_at_633_nm": {"ε1": -11, "ε2": 32}, "dip_in_reflectance": {"wavelength_nm": 490, "reflectance_percent": 64}, "interband_ε2": {"0.5 eV": 67, "0.75 eV": 38, "1 eV": 33, "1.25 eV": 46, "1.5 eV": 42, "2 eV": 30, "3 eV": 17, "5 eV": 4.9}, "plasmonic_quality_−ε1/ε2_at_633_nm": 0.34, "colour_CIELAB": {"L*": 84, "a*": 2, "b*": -1, "C*": 2}, "sunlight_absorbed_by_an_opaque_piece_percent": 34, "daylight_through_a_10_nm_film_percent": 14, "absorption_of_a_small_sphere_in_water_um2_per_um3": {"400 to 700 nm": 10, "700 to 1350 nm": 3.4}, "mean_interband_ε2_from_800_to_2500_nm": 43}, "structure": {"cell": {"a": 6.815}, "sites": [["Au", "4a", 0.01, 0.01, 0.01], ["Bi", "4a", 0.3714, 0.3714, 0.3714], ["Sb", "4a", 0.6235, 0.6235, 0.6235]], "relaxed_in": "r²SCAN+rVV10", "starting_structure": "a calculated one from the Alexandria database"}, "ground_state": {"method": "r²SCAN+rVV10", "program": "dft", "energy_above_hull_meV_per_atom": 0, "magnetic_order": "none"}, "notes_on_the_results": {"notes": ["The mean ε₁ first rises through zero at 0.94 eV, but with an ε₂ of 36 that is too damped to count as a plasmon. The lowest zero that is sharp, or has little loss, is the plasmon at 11.43 eV.", "Up to 8 eV, the mean ε₂ of the transitions between bands has a local peak of 45 at 1.3 eV. It is already over 1 at 0.3 eV, the lowest energy that is looked at, so no onset is given. A clear window, in which it stays under 1 just above the plasmon, is looked for only where the plasmon lies under 5 eV.", "The absorption of a small sphere of it in water has no strong, clear peak between 0.5 and 5 eV, but rises to 107 μm² per μm³ by 5 eV. The sphere's plasmon needs ε₁ near −3.5 and a small ε₂."]}, "run_times": {"this_property": ["r²SCAN+rVV10 single point with independent-particle optics (12 atoms, 250 k-points, 187 bands, k·p interpolation between the k-points): 2.0 min on 4 vCPUs (AMD EPYC)."]}}